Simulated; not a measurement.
{"formula": "MnV3Se6", "space_group": "R3", "property": "orbital make-up of the electronic states", "method": {"name": "r²SCAN, with Löwdin's projections of the states", "program": "our DFT code", "known_error": "In our tests on 61 crystals, our DFT code and VASP agreed within 0.05 eV on a centre and 1 point on a share nine times in ten, but another choice of orbitals often changes a share by 10 to 60% of itself, and typically moves a centre by 0.1 eV, or by 0.3 for an early metal's d and 0.7 for a metal's p."}, "notes": ["Our DFT code projects the states on free atoms' orbitals, made orthogonal by Löwdin's method, and our own script averages over energy, so counts and shares are approximate.", "A shell's centre is the mean energy of the middle 80% of its filled states, over all its element's atoms, and its marks are the means around their 10% and 90% points. Its count includes its share of the bonds, so a formally empty shell has one too.", "Energies are from the Fermi level, and states are counted down to −12 eV, or −17 for V 3d and Se 4p. A shell may have gaps between its marks, so its centre is a mean and needn't be a level. Weight in a distant band can pull a mark far out, and the centre too.", "Densities of states are of both spins, and are converged to about 5%, except beside narrow peaks and in dips. Those at the Fermi level are averaged over about 0.1 eV, so beside a steep edge they take in its tail.", "The rest of the states lies in shells that aren't named, such as most elements' outer s, or in no orbital, as between the atoms. Most metals' empty p shells aren't projected on, so their neighbours' counts and shares take in part of that weight.", "These states are calculated without spin–orbit coupling, which would split Se 4p.", "The remaining notes are on the crystal's structure and ground state.", "r²SCAN can give a metal moments that are too large, or that the real one lacks, and can choose the wrong order."], "caution": "Some of these results are doubtful; see the notes after them.", "values": {"filled_shells": {"Mn 3d": {"electrons_per_atom": 5.3, "centre_eV": -3.57, "lower_mark_eV": -4.8, "upper_mark_eV": -1.8}, "V 3d": {"electrons_per_atom": 3.7, "centre_eV": -1.79, "lower_mark_eV": -4.8, "upper_mark_eV": -0.2}, "Se 4p": {"electrons_per_atom": 4.6, "centre_eV": -3.21, "lower_mark_eV": -5.2, "upper_mark_eV": -1.2}}, "states_at_the_fermi_level_per_eV_per_atom": 0.17, "mean_states_per_eV_per_atom_in_ranges_from_the_fermi_level": {"−1.5 to 0 eV": 0.65, "−0.3 to 0 eV": 0.67, "0 to 0.3 eV": 0.33, "0 to 1.5 eV": 0.39}, "shares_at_the_fermi_level_percent": {"V 3d": 67, "Se 4p": 28, "Mn 3d": 2, "the rest": 3}, "states_at_the_fermi_level_per_eV_per_atom_of_its_element": {"Mn 3d": 0.031, "V 3d": 0.37, "Se 4p": 0.077}}, "structure": {"cell": {"a": 6.455, "c": 16.941}, "sites": [["Mn", "3a", 0, 0, 0], ["V", "3a", 0, 0, 0.182], ["V", "3a", 0, 0, 0.5045], ["V", "3a", 0, 0, 0.6855], ["Se", "9b", 0.0131, 0.6701, 0.7654], ["Se", "9b", 0.02, 0.3431, 0.2643]], "relaxed_in": "r²SCAN", "starting_structure": "a calculated one from the Alexandria database"}, "ground_state": {"method": "r²SCAN", "program": "our DFT code", "energy_above_hull_meV_per_atom": 46, "magnetic_order": "ferromagnetic"}, "notes_on_the_results": {"notes": ["Averaged over about 0.1 eV, the curve that gives the ranges' means has 0.376 at its own Fermi level, so the figures at the Fermi level depend much on how the states are smeared and sampled.", "Within 1.5 eV of the Fermi level the density of states, per eV and atom and averaged over about 0.1 eV, is highest (0.74) at −0.65 eV. Within 1.5 eV of the Fermi level it is lowest (0.12) at +1.00 eV.", "The remaining notes are on the crystal's structure and ground state.", "The Mn and V ions lie on a symmetry axis and, by a rough count from the net moment, may have their d level partly filled, and no run started from a Jahn–Teller distortion that alternates from ion to ion. So r²SCAN could have missed a gap that needs such a distortion, or an order of the orbitals or charges.", "The ground state's bands, in r²SCAN, touch or overlap only slightly, and that functional can close a real gap."]}, "run_times": {"this_property": ["Our DFT code, r²SCAN single point with density of states (10 atoms, 7×7×7 k-mesh, 13×13×13 k-mesh for the density of states, spin-polarised): 2.7 min on 16 vCPUs (AMD EPYC)."]}}